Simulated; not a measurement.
{"formula": "Mg2Ni(SeO3)2Cl2", "space_group": "C2/m", "property": "orbital make-up of the electronic states", "method": {"name": "r²SCAN+U (U = 2.4 eV on Ni), with Löwdin's projections of the states", "program": "our DFT code", "known_error": "In our tests on eleven compounds of Cr to Ni, VASP's U, which acts on other orbitals than our DFT code's, gave the d states 1 to 9 points more of the valence edge, in one made the lowest empty state another band's, and moved the d states' centre up by up to 0.4 eV and the anion's p down by up to 0.6 in the five where those were compared, while another choice of orbitals often changes a share by 10 to 60% of itself."}, "notes": ["Our DFT code projects the states on free atoms' orbitals, made orthogonal by Löwdin's method, and our own script averages over energy, so counts and shares are approximate.", "A shell's centre is the mean energy of the middle 80% of its filled states, over all its element's atoms, and its marks are the means around their 10% and 90% points. Its count includes its share of the bonds, so a formally empty shell has one too.", "What a shell has below the lowest energy that is counted, as in the 2s bands of N, O and F, is left out, so its count can be short.", "Energies are from the valence-band top, and states are counted down to −12 eV. A shell may have gaps between its marks, so its centre is a mean and needn't be a level. Weight in a distant band can pull a mark far out, and the centre too.", "The U lowers the filled states of the shell that it acts on and raises the empty ones, so these figures depend on its size.", "The shares of the highest filled and the lowest empty state are means over any states that are degenerate with them. Those within 0.3 eV can differ, since a flatter band nearby can outweigh that state.", "The rest of the states lies in shells that aren't named, such as most elements' outer s, or in no orbital, as between the atoms. Most metals' empty p shells aren't projected on, so their neighbours' counts and shares take in part of that weight.", "These states are calculated without spin–orbit coupling, which would split Se 4p.", "The remaining notes are on the crystal's structure and ground state.", "In our tests on oxides of divalent Mn or Ni, the gap in r²SCAN with a U was mostly too narrow, by up to 1.8 eV.", "r²SCAN+U can choose the wrong magnetic order, or give one to a crystal that really has none."], "caution": "The crystal's structure or ground state is in some doubt; see the notes after the results.", "structure": {"cell": {"a": 9.324, "b": 6.471, "c": 7.181, "beta": 117.22}, "sites": [["Mg", "4i", 0.4671, 0, 0.2018], ["Ni", "2a", 0, 0, 0], ["Se", "4i", 0.1437, 0, 0.7279], ["Cl", "4i", 0.2906, 0, 0.3746], ["O", "4i", 0.3459, 0, 0.8759], ["O", "8j", 0.076, 0.1879, 0.8382]], "relaxed_in": "r²SCAN+U (U = 2.4 eV on Ni)", "starting_structure": "a calculated one from the Open Quantum Materials Database"}, "values": {"filled_shells": {"Ni 3d": {"electrons_per_atom": 8.2, "centre_eV": -2.83, "lower_mark_eV": -5.2, "upper_mark_eV": -1.0}, "Se 4p": {"electrons_per_atom": 2.1, "centre_eV": -5.02, "lower_mark_eV": -6.7, "upper_mark_eV": -1.3}, "Cl 3p": {"electrons_per_atom": 5.7, "centre_eV": -1.5, "lower_mark_eV": -3.1, "upper_mark_eV": -0.7}, "O 2p": {"electrons_per_atom": 5.0, "centre_eV": -3.01, "lower_mark_eV": -6.4, "upper_mark_eV": -0.8}}, "shares_within_0.3_eV_of_the_valence_band_top_percent": {"O 2p": 57, "Cl 3p": 19, "Ni 3d": 12, "Se 4p": 5, "the rest": 6}, "shares_within_0.3_eV_of_the_conduction_band_bottom_percent": {"Ni 3d": 85, "Cl 3p": 6, "O 2p": 1, "the rest": 7}, "shares_of_the_highest_filled_state_percent": {"O 2p": 59, "Cl 3p": 21, "Ni 3d": 17, "Se 4p": 1, "the rest": 2}, "shares_of_the_lowest_empty_state_percent": {"Ni 3d": 85, "Cl 3p": 6, "O 2p": 1, "the rest": 8}}, "ground_state": {"method": "r²SCAN+U", "program": "our DFT code", "energy_above_hull_meV_per_atom": 59, "magnetic_order": "antiferromagnetic", "kind_of_order_is_decided_in_this_method": false}, "notes_on_the_results": {"notes": ["The remaining notes are on the crystal's structure and ground state.", "The magnetic order is undecided, since the lowest states are too close to rank with confidence.", "The gap depends on the order: in r²SCAN+U and on the same k-points, another state, with a net moment of 2.0 μB per formula unit, has a gap that is 0.13 eV narrower.", "The electrons with a U may settle in several states, and this is the lowest that a search found in this cell."]}, "run_times": {"this_property": ["Our DFT code, r²SCAN+U single point with density of states (26 atoms, 75 k-points, 605-point k-mesh for the density of states, spin-polarised): 3.3 min on 16 vCPUs (Intel Xeon)."]}}